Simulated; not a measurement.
{"formula": "Sc3MnAl3Ge2", "space_group": "P-62m", "property": "electric field gradients and quadrupole couplings", "method": {"name": "r²SCAN", "program": "dft", "known_error": "In our tests on 74 crystals, none a known magnet or with a U, 83 quadrupole couplings lay typically 10% from the measured ones, but small ones can be far off, and in four salts with nearly degenerate d orbitals Fe's Mössbauer splittings were mostly 1.6 to 3 times too large."}, "notes": ["The gradients are for atoms at rest. Vzz is the tensor's principal value of largest size. A coupling is the size of eQVzz/h, for the isotope's tabulated quadrupole moment Q (Stone, IAEA, INDC(NDS)-0833, 2021).", "The gradients are those of the magnetic state, whose order, uneven filling of the orbitals or slight distortion can give a site a gradient or an asymmetry that the structure's symmetry forbids. Where it makes a site's atoms differ, the largest is given. An NQR line leaves out the hyperfine field of that order, which would split it.", "The remaining notes are on the crystal's structure and ground state.", "r²SCAN can give a metal moments that are too large, or that the real one lacks, and can choose the wrong order."], "caution": "Some of these results are doubtful; see the notes after them.", "values": {"sites": {"Sc": {"Vzz_1e21_V_per_m2": 0.81, "asymmetry": 0.1, "isotope": "45Sc", "quadrupole_coupling_size_MHz": 4.32, "highest_NQR_line_MHz": 0.924}, "Mn": {"Vzz_1e21_V_per_m2": null}, "Al": {"Vzz_1e21_V_per_m2": -1.94, "asymmetry": 0.56, "Vzz_axis": "along c", "isotope": "27Al", "quadrupole_coupling_size_MHz": 6.88, "highest_NQR_line_MHz": 1.96}, "Ge": {"Vzz_1e21_V_per_m2": -5.78, "asymmetry": 0.0, "isotope": "73Ge", "quadrupole_coupling_size_MHz": 27.4, "highest_NQR_line_MHz": 4.57}}}, "structure": {"cell": {"a": 6.706, "c": 4.023}, "sites": [["Sc", "3f", 0.4153, 0, 0], ["Mn", "1a", 0, 0, 0], ["Al", "3g", 0.7616, 0, 0.5], ["Ge", "2d", "1/3", "2/3", 0.5]], "relaxed_in": "r²SCAN", "starting_structure": "a calculated one from the Alexandria database"}, "ground_state": {"method": "r²SCAN", "program": "dft", "energy_above_hull_meV_per_atom": 0, "magnetic_order": "antiferromagnetic"}, "notes_on_the_results": {"notes": ["In 10²¹ V/m², Vzz comes out as −0.1 (asymmetry 0.00) at Mn. That isn't given as a value, since it changes much with the k-points.", "By Löwdin's projections, Al's p orbital along the axis of Vzz holds 0.98 electrons, and the two across it 0.73 each on average. These counts move charge from anions to cations, so they compare only between sites with like neighbours, and to about 0.03 electron. In our tests such counts followed large changes of a gradient, but not always those of about 10%.", "At Sc and Ge, a coarser mesh of k-points may change the gradient by up to a quarter, or by 0.04 × 10²¹ V/m² where it is small."]}, "run_times": {"this_property": ["r²SCAN single point with electric field gradients, 2 runs (18 atoms, spin-polarised): 27 s (384 k-points) and 69 s (800 k-points) on 16 vCPUs (AMD EPYC).", "r²SCAN single point (18 atoms, 384 k-points, spin-polarised): 37 s on 16 vCPUs (AMD EPYC).", "Together these used 35 vCPU-minutes."]}}